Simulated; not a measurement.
{"formula": "SrCaMg2F8", "space_group": "I-4", "property": "electronic permittivity and Born charges", "method": {"name": "HSE06 perturbation theory, with the ions held, on the structure from r²SCAN", "program": "dft", "known_error": "In our tests of HSE06 on 19 crystals without moments, the electronic permittivity was typically 2% from the measured one, and at worst 35% too low."}, "notes": ["The indices and the reflectance, at normal incidence, hold well below the gap and above the vibrations, and the polarisability is by Clausius and Mossotti's relation. A single permittivity is a mean over directions, and the single index and the reflectance follow from the mean electronic permittivity. The principal indices are listed lowest first, and the birefringence is their spread.", "Tensors have x along a and y in the plane of a and b, and a Born tensor is that of the atom at its site's listed position, with a row for each direction of the field. An element's sites are numbered in the structure's order.", "The structure's stability wasn't tested in HSE06.", "The remaining notes are on the crystal's structure and ground state.", "The gap of a halide in r²SCAN is typically 25 to 35% too narrow, by our tests."], "caution": "The crystal's structure or ground state is in some doubt; see the notes after the results.", "values": {"electronic_permittivity": 2.01, "refractive_index": 1.42, "principal_refractive_indices": [1.418, 1.418, 1.421], "birefringence": 0.004, "reflectance_below_the_gap": 0.03, "electronic_polarisability_Å3_per_formula_unit": 9.59, "electronic_permittivity_tensor": [[2.01, 0, 0], [0, 2.01, 0], [0, 0, 2.02]], "born_charges_e": [{"site": "Sr", "mean": 2.37, "tensor": [[2.34, 0, 0], [0, 2.34, 0], [0, 0, 2.44]]}, {"site": "Ca", "mean": 2.32, "tensor": [[2.29, 0, 0], [0, 2.29, 0], [0, 0, 2.4]]}, {"site": "Mg1", "mean": 2.01, "tensor": [[2.04, 0, 0], [0, 2.04, 0], [0, 0, 1.97]]}, {"site": "Mg2", "mean": 2.01, "tensor": [[2.05, -0.01, 0], [0.01, 2.05, 0], [0, 0, 1.95]]}, {"site": "F1", "mean": -1.09, "tensor": [[-1.09, -0.11, -0.09], [-0.12, -1.09, 0.1], [-0.08, 0.1, -1.09]]}, {"site": "F2", "mean": -1.09, "tensor": [[-1.08, -0.11, 0.09], [-0.11, -1.09, -0.11], [0.08, -0.11, -1.1]]}]}, "structure": {"cell": {"a": 5.33, "c": 11.206}, "sites": [["Sr", "2a", 0, 0, 0], ["Ca", "2c", 0, 0.5, 0.25], ["Mg", "2b", 0, 0, 0.5], ["Mg", "2d", 0, 0.5, 0.75], ["F", "8g", 0.165, 0.252, 0.4089], ["F", "8g", 0.1827, 0.749, 0.8346]], "relaxed_in": "r²SCAN", "starting_structure": "a calculated one from the Alexandria database"}, "ground_state": {"method": "r²SCAN", "program": "dft", "energy_above_hull_meV_per_atom": 67, "magnetic_order": "none"}, "notes_on_the_results": {"notes": ["The remaining notes are on the crystal's structure and ground state.", "In a separate calculation of its elastic constants at 0 K, a strain lowered the structure's energy, so it came out mechanically unstable. These values are for it undistorted."]}, "run_times": {"this_property": ["HSE06 single point (12 atoms, 16 k-points): 17 s on 16 vCPUs (Intel Xeon).", "HSE06 DFPT permittivity and Born charges with their ground state (12 atoms, 16 k-points, further k-points of its own for the field's response): 31 s on 16 vCPUs (Intel Xeon).", "Together these used 13 vCPU-minutes."]}}